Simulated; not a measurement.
{"material": "amorphous In₅₂Zn₃₆Sn₁₂ oxide", "family": "amorphous oxide semiconductors", "design": {"base": "In", "second": "Zn", "second_percent": 36, "third": "Sn", "third_percent": 12, "fourth": null, "fourth_percent": 0}, "nominal_atomic_percent": {"In": 21.85, "O": 57.98, "Sn": 5.04, "Zn": 15.13}, "method": "One cell of this glass, which learned potentials quenched from the melt and DFT then relaxed. One cell's values scatter about the glass's. Springs kept the hot anions from pairing. So fast a quench leaves more disorder than a real glass has, and the composition may really crystallise or unmix. VASP then calculated the cells in r²SCAN+rVV10 at one k-point, without spin. A cell counts as relaxed if no force is over 0.15 eV/Å. A learned potential proposes how the ions follow a strain or a field, and directions in which it slides are pinned. That can leave one cell's modulus a fifth too high. The moduli are Voigt's averages, an upper bound. Neighbours are counted within 1.32 times the cation's usual distance to its three nearest anions, and their means are over the cations. The mean bond length averages each kind of bond's median. The formation energy is from the elements' crystals and molecules, whose runs had their own cutoff and k-meshes, with no correction. The electrons' responses are plain r²SCAN's. ε∞ is from our DFT code, by perturbation theory on a 3×3×3 mesh, with the cells as VASP had relaxed them. The ions' part of κ is VASP's, with Born charges from a finite field at one k-point. The spectrum is VASP's, of independent electrons on a 3×3×3 mesh, with the empty bands raised by HSE06's shift. Tauc's line is fitted where α is 30,000 to 200,000 per cm, and no gap is given where it ends well below the cells' lowest transitions. The index is at 633 nm, from our DFT code's ε∞, with that spectrum's dispersion.", "check_against_measurements": {"summary": "Against measurements on dense films and bulk glasses of oxides and oxynitrides, this method's mean error, and its root-mean-square error in a change, were: density 1% low and 5% (45 cases); Young's modulus 18% low and 21% (29 cases); index 1% high and 3% (34 cases); dielectric constant κ 3% low and 37% (76 cases); Tauc gap 13% low and 23% (31 cases, and 1 with no value). Over amorphous materials of all sorts, they were 1% high and 2% for 50 bond lengths, and 1% high and 13% for 53 coordination numbers. No formation energy or thermal conductivity was compared. Those cases had ε∞ from VASP's finite field at one k-point, so the index and κ with our DFT code's ε∞ haven't been compared with measurements.", "properties": {"density": {"bar": "met", "least_change_taken_as_resolved": "12%"}, "Young's modulus": {"bar": "missed, with an error in a change of 21% (23% among films), against a bar of 11% and 64% for predicting no change", "least_change_taken_as_resolved": "26%"}, "refractive index": {"bar": "missed, with an error in a change of 4.1% among films, against a bar of 3.5% and 19% for predicting no change", "least_change_taken_as_resolved": "7%"}, "dielectric constant κ": {"bar": "missed, with an error in a change of 37% (45% among films), against a bar of 15% and 90% for predicting no change", "least_change_taken_as_resolved": "57%"}, "mean bond length": {"bar": "missed, with an error in a change of 2.7% among films, against a bar of 2% and 22% for predicting no change", "least_change_taken_as_resolved": "4%"}, "mean coordination number": {"bar": "missed, with an error in a change of 13% (15% among films), against a bar of 10% and 69% for predicting no change", "least_change_taken_as_resolved": "17%"}}}, "atoms_in_the_cell": {"In": 22, "O": 58, "Sn": 5, "Zn": 15}, "density_g_per_cm3": 6.554, "youngs_modulus_gpa": 105.111, "mean_coordination": 5.262, "mean_bond_length_angstrom": 2.106, "formation_energy_ev_per_atom": -1.707, "static_dielectric_constant": 14.864, "refractive_index": 2.198, "bulk_modulus_gpa": 117.134, "shear_modulus_gpa": 38.917, "electronic_dielectric_constant": 4.497, "hse06_gap_between_levels_at_gamma_ev": 2.005, "failures": [], "structure_from_the_learned_potential": {"cubic_cell_side_angstrom": 10.864, "positions_angstrom": {"In": [[10.459, 3.897, 3.548], [2.917, 8.737, 1.212], [10.143, 1.734, 0.746], [7.616, 3.899, 1.659], [6.468, 6.163, 7.817], [3.527, 8.331, 8.244], [2.576, 4.598, 4.165], [7.933, 0.998, 3.828], [7.308, 0.408, 0.55], [8.787, 8.186, 8.003], [5.507, 6.394, 2.325], [3.788, 2.831, 7.535], [2.068, 1.372, 2.367], [3.027, 7.928, 4.865], [1.693, 3.562, 10.78], [3.205, 0.187, 5.652], [8.435, 3.547, 6.578], [4.318, 5.198, 10.042], [9.674, 0.792, 8.492], [0.236, 7.19, 2.284], [6.757, 0.604, 6.905], [4.646, 3.009, 1.714]], "O": [[9.605, 8.423, 1.238], [0.514, 2.019, 9.877], [10.63, 10.857, 6.45], [9.589, 5.137, 5.657], [6.987, 10.148, 2.323], [7.223, 7.604, 9.283], [4.383, 9.6, 4.53], [5.779, 1.594, 3.217], [6.298, 4.723, 0.068], [9.773, 6.968, 9.404], [1.03, 3.53, 5.073], [2.68, 4.277, 8.735], [9.761, 2.056, 4.353], [1.931, 6.221, 5.7], [3.788, 10.565, 1.705], [3.676, 1.173, 8.871], [10.279, 8.187, 6.479], [7.192, 7.352, 1.31], [6.765, 5.007, 5.793], [5.859, 1.962, 0.102], [0.903, 5.502, 3.147], [0.583, 0.049, 1.545], [0.432, 10.202, 9.059], [0.342, 5.088, 10.546], [2.064, 1.546, 6.914], [8.049, 4.688, 8.371], [10.085, 2.516, 7.299], [3.299, 2.809, 3.3], [7.252, 2.205, 5.525], [3.095, 1.9, 0.567], [9.162, 0.188, 10.534], [3.98, 6.273, 3.835], [9.35, 10.064, 3.687], [9.481, 7.377, 3.821], [1.583, 0.554, 4.301], [1.698, 8.53, 3.225], [4.457, 7.408, 0.883], [6.74, 7.449, 3.86], [4.796, 6.873, 9.007], [7.584, 7.416, 6.424], [8.687, 3.416, 10.714], [4.067, 3.96, 5.712], [8.658, 4.891, 3.102], [8.309, 10.199, 7.714], [4.838, 1.292, 6.32], [7.188, 10.219, 5.247], [1.155, 7.979, 0.527], [5.387, 4.067, 8.443], [7.545, 1.845, 8.415], [0.588, 2.918, 1.849], [5.919, 10.135, 10.373], [4.717, 7.438, 6.373], [8.299, 1.847, 1.904], [2.566, 9.289, 6.604], [5.882, 4.386, 2.765], [3.271, 9.515, 9.998], [1.755, 7.261, 8.324], [3.364, 4.544, 0.821]], "Sn": [[0.38, 1.769, 5.748], [6.918, 3.327, 9.579], [4.244, 0.385, 10.583], [8.186, 8.585, 2.705], [8.098, 6.144, 4.749]], "Zn": [[9.611, 4.839, 9.576], [9.197, 9.76, 5.664], [0.813, 6.824, 9.889], [5.807, 8.175, 10.52], [0.753, 9.28, 7.367], [5.357, 2.682, 4.795], [0.393, 10.087, 3.361], [4.954, 5.658, 5.468], [6.069, 8.602, 5.431], [5.194, 10.607, 3.09], [1.737, 0.852, 8.855], [2.129, 5.564, 7.478], [10.828, 9.675, 0.081], [0.044, 6.565, 5.656], [8.504, 7.266, 10.8]]}}, "structure_relaxed_by_dft": {"cubic_cell_side_angstrom": 10.84, "positions_angstrom": {"In": [[10.432, 3.886, 3.541], [2.902, 8.734, 1.221], [10.128, 1.71, 0.746], [7.603, 3.879, 1.664], [6.444, 6.156, 7.802], [3.525, 8.332, 8.235], [2.572, 4.589, 4.159], [7.915, 0.996, 3.82], [7.289, 0.4, 0.542], [8.773, 8.172, 7.986], [5.494, 6.366, 2.314], [3.775, 2.83, 7.521], [2.07, 1.363, 2.364], [3.02, 7.915, 4.856], [1.686, 3.552, 10.757], [3.199, 0.196, 5.635], [8.416, 3.55, 6.568], [4.29, 5.203, 10.035], [9.649, 0.787, 8.478], [0.238, 7.158, 2.263], [6.74, 0.606, 6.891], [4.639, 3.009, 1.716]], "O": [[9.587, 8.395, 1.222], [0.507, 2.01, 9.848], [10.595, 10.836, 6.434], [9.571, 5.121, 5.636], [6.958, 10.109, 2.299], [7.207, 7.586, 9.257], [4.368, 9.581, 4.514], [5.788, 1.598, 3.199], [6.256, 4.708, 0.095], [9.765, 6.948, 9.366], [1.03, 3.526, 5.069], [2.663, 4.271, 8.735], [9.736, 2.049, 4.345], [1.933, 6.212, 5.676], [3.777, 10.562, 1.703], [3.685, 1.17, 8.84], [10.252, 8.169, 6.45], [7.179, 7.311, 1.302], [6.749, 4.989, 5.782], [5.842, 1.961, 0.102], [0.9, 5.485, 3.146], [0.603, 0.03, 1.531], [0.423, 10.165, 9.031], [0.336, 5.084, 10.567], [2.058, 1.544, 6.906], [8.025, 4.688, 8.36], [10.058, 2.514, 7.29], [3.296, 2.796, 3.304], [7.24, 2.201, 5.52], [3.078, 1.909, 0.554], [9.139, 0.171, 10.509], [3.972, 6.264, 3.823], [9.319, 10.048, 3.658], [9.473, 7.363, 3.812], [1.574, 0.55, 4.292], [1.691, 8.503, 3.223], [4.437, 7.395, 0.892], [6.723, 7.44, 3.845], [4.777, 6.868, 8.999], [7.575, 7.397, 6.404], [8.666, 3.408, 10.691], [4.051, 3.958, 5.712], [8.645, 4.9, 3.082], [8.279, 10.174, 7.703], [4.833, 1.29, 6.305], [7.173, 10.201, 5.228], [1.165, 7.941, 0.526], [5.366, 4.072, 8.432], [7.523, 1.834, 8.413], [0.587, 2.903, 1.849], [5.901, 10.111, 10.333], [4.711, 7.427, 6.373], [8.288, 1.832, 1.897], [2.57, 9.276, 6.587], [5.877, 4.367, 2.792], [3.242, 9.512, 9.983], [1.761, 7.257, 8.293], [3.349, 4.548, 0.846]], "Sn": [[0.378, 1.769, 5.74], [6.898, 3.327, 9.563], [4.234, 0.396, 10.559], [8.17, 8.561, 2.687], [8.079, 6.134, 4.734]], "Zn": [[9.595, 4.831, 9.563], [9.173, 9.732, 5.641], [0.83, 6.8, 9.856], [5.807, 8.154, 10.517], [0.758, 9.243, 7.341], [5.358, 2.698, 4.778], [0.389, 10.058, 3.358], [4.945, 5.65, 5.452], [6.056, 8.589, 5.42], [5.187, 10.587, 3.086], [1.738, 0.834, 8.832], [2.133, 5.553, 7.454], [10.81, 9.632, 0.065], [0.046, 6.558, 5.605], [8.491, 7.234, 10.766]]}}, "run_times": ["r²SCAN response to a field in our DFT code, 4 runs (100 to 102 atoms): 27 to 35 s each on one H100."]}